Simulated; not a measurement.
{"formula": "Rh3PtGa2", "space_group": "P2/m", "property": "plasma frequency and Fermi velocity", "method": {"name": "r²SCAN", "program": "The DFT code and BoltzTraP2 26.3.1", "known_error": "In our tests on 28 metals, its plasma frequencies missed the measured ones by 13% in the median and were mostly too high, most of all in the magnets Fe and FeSn, at 1.7 and 2.6 times the measured."}, "notes": ["BoltzTraP2 interpolated the bands from 686 irreducible k-points. The sums over the Fermi surface are at 300 K, without spin–orbit coupling. The plasma frequency is Drude's, unscreened. All electrons are taken to have one mean free path λ, which isn't calculated. Correlations that make electrons heavier are left out."], "values": {"plasma_frequency_eV": 4.93, "rms_fermi_velocity_1e5_m_per_s": 4.35, "resistivity_times_mean_free_path_1e-16_ohm_m2": 9.63, "lowest_plasma_frequency_eV": 4.09, "highest_plasma_frequency_eV": 5.89, "resistivity_times_mean_free_path_along_best_axis_1e-16_ohm_m2": 6.42, "resistivity_times_mean_free_path_along_worst_axis_1e-16_ohm_m2": 13.7}, "structure": {"cell": {"a": 4.539, "b": 2.849, "c": 6.55, "beta": 98.6}, "sites": [["Rh", "1a", 0, 0, 0], ["Rh", "2m", 0.2742, 0, 0.6463], ["Pt", "1e", 0.5, 0.5, 0], ["Ga", "2n", 0.2127, 0.5, 0.321]], "relaxed_in": "r²SCAN", "starting_structure": "a calculated one from the Alexandria database"}, "ground_state": {"method": "r²SCAN", "program": "dft", "energy_above_hull_meV_per_atom": 15, "magnetic_order": "none"}, "notes_on_the_results": {"notes": ["The plasma frequency is 5.89 eV along b, 4.64 at 14° from a and 4.09 at 14° from the normal to the ab plane, with a root mean square of 4.93. On their own k-mesh, these sums have 0.69 states per eV and atom at the Fermi level.", "The resistivity times λ is 6.42 × 10⁻¹⁶ Ω m² along b, 12.1 at 5° from a and 13.7 at 5° from the normal to the ab plane, with a harmonic mean of 9.63.", "The remaining notes are on the crystal's structure and ground state.", "The crystal lies 15 meV per atom above another structure of this formula, one from Alexandria in space group Pmc2_1."]}, "run_times": {"this_property": ["r²SCAN single point with band energies (6 atoms, 490 k-points, bands at 246 k-points): 57 s on 4 vCPUs (Intel Xeon).", "r²SCAN single point with band energies, 2 runs (6 atoms, 490 k-points): 8 s (bands at 320 k-points) and 11 s (bands at 686 k-points) on 16 vCPUs (AMD EPYC).", "BoltzTraP2, band interpolation and Boltzmann transport, 2 runs (6 atoms, 6 bands): 5 s (246 irreducible k-points) and 7 s (686 irreducible k-points) on 4 vCPUs (AMD EPYC).", "Together these used 9.7 vCPU-minutes."]}}